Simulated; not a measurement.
{"subject": "Segregation of H as an interstitial to the coincidence interface of Al-terminated θ-CuAl2(001) with Ti(0001)", "series": ["Guests as interstitials at the coincidence interface of Al-terminated θ-CuAl2(001) with Ti(0001), in which the guest changes", "H as an interstitial at the interfaces of CuAl2 (θ phase), in which the other material or the faces that meet changes"], "method": "Plane-wave PAW r²SCAN, at a cutoff of 510 eV, with no spin–orbit coupling, zero-point energy or entropy. The periodic cell has 150 sites and one guest for every 1.08 nm² of the interface, 8.5 Å from its images. Its size is fixed, and its second interface, whose atoms are held, is 12.4 Å away across the CuAl2. The learned potential PET-MAD proposed forms at the interface from 66 starts, and from more in a second search. r²SCAN relaxed 8 of those forms, mostly the likeliest to be lowest. The perfect crystal, in a cell of 96 sites, was searched likewise. Throughout, the perfect crystal included, the guest is an added atom. It may prefer another sort of site, which isn't compared here. A guest beside a vacancy wasn't tried, and a large one may lie lower there. Nor was it tried on the sites of the Ti or inside that, where it may lie lower. Relaxations ran to 0.015 eV/Å, looser than the program's default, on 4 k-points with a Gaussian smearing of 0.25 eV. Each energy is a single point on 26 k-points, at a smearing of 0.15 eV, with a search for lower electronic states, extrapolated to no smearing. In those the program solves a few k-points and interpolates to the rest, which isn't its default, and the search's trials take a coarser mesh. The other cells' meshes are about as dense. The other methods are such single points on r²SCAN's lowest structures, scaled to their own volume of CuAl2: PBEsol (480 eV, lengths × 1.0011) and RPBE (480 eV, lengths × 1.0199). Neighbours are an element's atoms up to 1.25 times as far as its nearest. A Bader charge is left out where the program warned that the basins are ill-defined. A segregation energy is a form's energy less that of the guest's lowest form in the perfect crystal, so a negative one means that the interface binds it. Whether the guest would dissolve or precipitate isn't tested.", "known_errors": "In our tests on 6 cases at interfaces, twice the area moved the lowest segregation energy by 0.04 eV on average (8% of the mean size, and at most 0.11 eV), and the change in the work of separation by 0.07 eV on average (8% of the mean size, and at most 0.18 eV). Harder searches on other potentials found a form over 0.05 eV lower, in the bulk or at the interface, in none of 20 random cases, and on the faces in 4 of 20. None of those tests had a compound wire or SiO2. An added guest in a conducting compound has many forms. ", "lab_check": "Too few measurements could be compared to pass or fail our segregation energies at interfaces. Against the only one, a loosely measured enthalpy at Al's interface with Al₂O₃, r²SCAN bound the guest too weakly, by 57% of the measured size.", "clean_interface": {"method": "r²SCAN", "surface_cells_of_wire_and_partner": [3, 15], "angle_between_their_shortest_lattice_vectors_deg": 15.0, "wire_strain_percent": 0, "partner_principal_strains_percent": [0.1, -3.6], "wire_thickness_A": 12.4, "partner_thickness_A": 9.3, "wire_atoms_in_a_full_layer": 18, "wire_atoms_added_at_the_interface": 0, "wires_outer_layers": [{"atoms": 18, "spacing_from_the_partners_first_layer_A": 2.48}], "pairs_across_the_interface": {"Al-Ti": {"shortest_A": 2.63, "within_3.37_A": {"pairs_per_nm2": 43.5, "mean_A": 2.87}}, "Cu-Ti": {"shortest_A": 2.8, "within_3.5_A": {"pairs_per_nm2": 5.6, "mean_A": 2.9}}}, "work_of_separation_J_m2": 3.29, "parted_face": "The faces keep the interface's own arrangement or number of atoms, so they aren't both perfect.", "work_of_adhesion_against_a_perfect_face_J_m2": 3.26, "work_of_parting_one_layer_within_the_wire_J_m2": 2.17, "partner": "Every layer of it has distorted, by 0.51 to 0.76 Å.", "doubts": ["Some of these results are doubtful; see the notes after them."], "found_by": "learned potentials' searches over translations and the number of the wire's formula units, with the lowest forms relaxed in r²SCAN. The orientation and termination were chosen, and the interface was kept sharp.", "notes_on_the_results": {"doubts": ["It has an electronic state 0.10 eV a cell below the one in which it was relaxed."]}}, "doubts": ["Some of these results are doubtful; see the notes after them."], "in_the_perfect_crystal": [{"form": "interstitial", "r²SCAN": {"nearest_site_of_the_clean_cell_A": 1.35, "guest_to_neighbours_A": {"Al": [1.64, 1.64]}, "guest_Voronoi_volume_A3": 11.4, "largest_move_of_the_host_A": 0.28, "guest_Bader_charge_e": -0.94}}, {"form": "interstitial", "r²SCAN": {"nearest_site_of_the_clean_cell_A": 1.49, "guest_to_neighbours_A": {"Cu": [1.65], "Al": [1.74, 1.75]}, "guest_Voronoi_volume_A3": 9.3, "largest_move_of_the_host_A": 0.25, "above_the_lowest_eV": 0.48}}], "at_the_interface": [{"form": "interstitial, 1.4 Å from the plane, towards the Ti", "such_places_per_nm2": 0.93, "r²SCAN": {"nearest_site_of_the_clean_cell_A": 1.77, "guest_to_neighbours_A": {"Ti": [1.85, 1.88, 1.9, 1.94]}, "guest_Voronoi_volume_A3": 10.5, "largest_move_of_the_host_A": 0.13, "segregation_energy_eV": -1.25}}, {"form": "interstitial, 1.3 Å from the plane, towards the Ti", "such_places_per_nm2": 0.93, "r²SCAN": {"nearest_site_of_the_clean_cell_A": 1.79, "guest_to_neighbours_A": {"Ti": [1.86, 1.87, 1.88, 1.92]}, "guest_Voronoi_volume_A3": 10.2, "largest_move_of_the_host_A": 0.1, "segregation_energy_eV": -1.17}}, {"form": "interstitial, 0.3 Å from the plane, towards the Ti", "such_places_per_nm2": 0.93, "r²SCAN": {"nearest_site_of_the_clean_cell_A": 1.76, "guest_to_neighbours_A": {"Ti": [1.84, 1.85, 1.86], "Al": [2.54, 2.54, 2.55]}, "guest_Voronoi_volume_A3": 10.3, "largest_move_of_the_host_A": 0.1, "segregation_energy_eV": -1.09}}, {"form": "interstitial, 1.5 Å from the plane, towards the Ti", "such_places_per_nm2": 0.93, "r²SCAN": {"nearest_site_of_the_clean_cell_A": 1.74, "guest_to_neighbours_A": {"Ti": [1.84, 1.86, 1.86, 1.88]}, "guest_Voronoi_volume_A3": 9.5, "largest_move_of_the_host_A": 0.12, "segregation_energy_eV": -1.05}}, {"form": "interstitial, 0.3 Å from the plane, towards the Ti", "such_places_per_nm2": 0.93, "r²SCAN": {"nearest_site_of_the_clean_cell_A": 1.9, "guest_to_neighbours_A": {"Ti": [1.86, 1.87, 1.88], "Al": [2.5, 2.53, 2.57]}, "guest_Voronoi_volume_A3": 10.5, "largest_move_of_the_host_A": 0.12, "segregation_energy_eV": -1.04}}, {"form": "interstitial, 1.4 Å from the plane, towards the Ti", "such_places_per_nm2": 0.93, "r²SCAN": {"nearest_site_of_the_clean_cell_A": 1.81, "guest_to_neighbours_A": {"Ti": [1.93, 1.93, 1.97, 1.99, 2.25]}, "guest_Voronoi_volume_A3": 9.6, "largest_move_of_the_host_A": 0.22, "segregation_energy_eV": -0.94}}], "lowest_form": {"segregation_energy_eV": {"r²SCAN": -1.25, "PBEsol": -1.28, "RPBE": -1.11}, "agreement": "The methods agree on the sign. In r²SCAN, PBEsol and RPBE the interface binds the guest. They span 0.17 eV, or 13% of the largest."}, "cohesion": {"method": "The cell is parted between its two materials by 13 Å of vacuum, with a dipole correction, and relaxed. The change in the work of separation is the guest's energy on the faces less that in its lowest form at the interface (Rice and Wang's measure), so a positive one strengthens it and a negative one embrittles it. This is ideal brittle parting, with no plasticity, and it matters only as far as the guest gathers there. r²SCAN relaxed 14 of the potential's forms on the faces. The two materials stay joined at the cell's second interface.", "lab_check": "This sort missed its lab check, of the sign of a guest's effect on adhesion. With the guest in the lowest form that counted on either face, r²SCAN (in some cases r²SCAN+rVV10) had the right sign in 12 of 13 cases where it lowers a measured adhesion, and in 6 of 11 where it raises one (3 of 11 before we found values on oxides' faces unsound, and stopped counting them). With the guest kept on the wire's face those were 9 of 13 and 9 of 11. Most of the measurements are loose, and a bare face can be far more reactive than a real one.", "doubts": ["Some of these results are doubtful; see the notes after them."], "with_the_guest_on_the_face_of_the_wire": {"form": "added, 2.0 Å beyond the outermost plane of the face of CuAl2", "r²SCAN": {"guest_to_neighbours_A": {"Al": [1.6]}, "largest_move_of_the_host_A": 0.52, "guest_Bader_charge_e": -0.75, "change_in_work_function_eV": 0.29}, "change_in_work_of_separation_eV_per_guest": {"PBEsol": 0.9, "RPBE": 0.47}, "at_this_coverage": {"r²SCAN": {"J_m2": 0.07, "percent_of_the_clean_work": 2.2}}}, "with_the_guest_on_the_face_of_the_other_material": {"form": "added, 0.8 Å beyond the outermost plane of the face of Ti", "r²SCAN": {"guest_to_neighbours_A": {"Ti": [1.95, 1.97, 2.0]}, "largest_move_of_the_host_A": 0.31, "change_in_work_function_eV": -0.19, "segregation_energy_eV": -1.9}, "change_in_work_of_separation_eV_per_guest": {"r²SCAN": -0.65, "PBEsol": -0.22, "RPBE": -0.51}, "at_this_coverage": {"r²SCAN": {"J_m2": -0.1, "percent_of_the_clean_work": -2.9}}, "agreement": "The methods agree on the sign. In r²SCAN, PBEsol and RPBE it lowers the work of separation of the interface. They span 0.43 eV, or 66% of the largest."}, "notes_on_the_results": {"doubts": ["In r²SCAN, PBEsol and RPBE, on the faces, the cell without the guest is magnetic, and the guest can change its moments.", "The clean CuAl2 parts more easily within itself, so this isn't where the joint would break, and its own atoms may also gain by staying on the other face.", "So its faces are metastable, and the value of a guest that disturbs them is unsure by up to about 0.3 eV."]}}, "structure": {"about": "The lowest form at the interface, relaxed in r²SCAN, in Å, from the guest outwards. The interface is normal to z.", "cell": [[6.001, 6.001, 0.0], [-12.001, 6.001, 0.0], [-1.724, -0.366, 21.631]], "atoms": "H 0.00 0.00 0.00; Ti -1.30 1.32 -0.05; Ti 1.56 0.73 -0.75; Ti -0.71 -1.60 -0.73; Ti 0.19 -0.03 1.93; Ti -1.99 -1.50 1.95; Al 1.07 -1.39 -2.65; Ti 0.44 -2.66 1.71; Ti 2.51 -2.01 -0.11; Ti 1.65 2.14 1.98; Al -0.30 2.24 -2.49; Al -2.19 0.40 -2.53; Ti 2.93 -0.19 1.81; Ti 0.75 3.36 -0.26; Ti -3.38 -0.71 -0.35; Ti -3.22 0.96 1.88; Ti -0.90 3.26 1.87; Cu 1.74 1.06 -3.50; Cu -1.35 -1.78 -3.51; Al 3.56 -0.40 -2.26; Ti 1.08 -4.09 -0.86; Ti 3.63 2.49 0.20; Ti -1.30 1.41 3.98; Ti -1.77 4.17 -0.80; Ti -4.21 1.96 -0.64; Al 2.58 3.19 -2.34; Al -0.35 0.21 -4.73; Ti 1.86 0.55 4.36; Ti -0.38 -1.73 4.48; Ti 2.24 -2.05 3.81; Ti 5.04 0.33 -0.13; Al 3.11 -3.18 -2.45; Ti -2.87 -0.62 4.44; Ti -4.65 -1.27 2.33; Ti 0.81 2.98 4.45; Ti -3.53 3.57 2.25; Ti 3.69 -3.55 2.20; Al 2.66 -0.92 -4.86; Ti 1.56 -5.11 1.78; Ti 4.97 1.26 2.48; Al 0.63 -2.72 -4.99; Cu -4.33 1.18 -3.54; Cu -1.47 4.23 -3.59; Al -2.33 2.15 -4.81; Ti 5.25 -2.33 -0.80; Al 0.67 3.22 -4.83; Ti 5.37 -1.39 1.89; Ti -2.56 -3.27 4.14; Al -3.85 3.55 -2.71; Ti -5.91 -0.01 0.18; Al -3.41 -0.86 -4.78; Al -5.37 -0.91 -2.41; Al 5.03 1.99 -2.54; Ti 3.82 -4.64 -0.24; Cu 1.47 -4.63 -3.69; Ti 0.80 -4.19 4.42; Ti -3.97 1.80 4.47; Ti -1.69 4.09 4.42; Cu 1.64 1.15 -5.96; Ti 4.38 -0.62 4.48; Ti -5.68 2.11 1.79; Cu 4.83 -1.97 -3.68; Cu -1.41 -1.79 -6.01; Al 3.60 2.23 -4.85; Ti -0.21 0.10 6.45; Al 6.33 -0.38 -2.42; Ti 2.40 -0.98 6.40; Al -6.50 1.63 -2.55; Al 0.65 -0.88 -7.18; Ti -0.79 2.83 6.65; Ti -6.15 0.32 3.91; Ti -2.26 -2.04 6.66; Al 3.72 -3.98 -4.96; Al 5.49 0.25 -4.94; Cu -1.39 4.17 -6.03; Ti 1.99 1.72 7.02; Al -0.40 2.13 -7.19; Cu -4.34 1.14 -6.06; Ti 0.47 -2.77 7.04; Al -2.33 0.22 -7.23; Ti 5.51 -3.02 4.30; Ti 3.26 -5.40 4.41; Ti -2.96 0.83 7.08; Ti 7.65 -1.13 -0.14; Cu 4.65 -1.87 -6.06; Ti 3.46 -3.46 6.18; Cu 1.57 -4.81 -6.08; Al -5.28 3.16 -5.00; Al -3.48 5.18 -4.94; Ti 4.70 1.35 6.29; Ti -4.96 -1.02 6.16; Al -6.32 0.13 -4.87; Al 3.68 0.20 -7.23; Al 2.56 -2.77 -7.25; Ti -8.00 -0.30 1.89; Ti 7.08 -0.87 4.12; Ti -3.77 3.73 6.36; Al 2.55 3.24 -7.20; Cu 1.62 1.17 -8.36; Al -3.42 3.18 -7.25; Cu -1.41 -1.79 -8.44; Ti 1.58 -5.56 6.60; Ti -5.87 1.57 6.41; Al -0.59 1.48 8.88; Al -5.33 -0.88 -7.27; Al 1.11 -0.77 8.99; Cu -1.40 -0.93 8.98; Ti 5.53 -1.72 7.09; Cu 3.10 -2.28 8.47; Al 3.63 0.08 8.63; Al 5.52 2.14 -7.28; Al 9.12 0.07 -2.42; Cu -2.47 3.05 8.62; Cu -1.35 4.13 -8.44; Cu -4.34 1.11 -8.49; Al -0.28 0.12 -9.61; Al -1.56 -3.44 9.04; Cu 4.65 -1.86 -8.43; Al -4.30 -2.02 8.65; Al 2.58 -1.02 -9.49; Al 6.69 -0.90 -7.27; Al -6.41 2.06 -7.28; Al 3.66 -5.78 -7.26; Al -2.27 2.08 -9.54; Cu 1.98 1.67 9.70; Al 0.59 -2.82 -9.63; Cu -5.48 0.13 8.50; Al 1.71 -4.03 9.32; Al 0.65 3.06 -9.83; Ti -7.70 -0.51 6.93; Al -3.44 -0.94 -9.75; Cu 5.96 0.59 8.49; Al 3.65 2.17 -9.49; Al -3.35 0.41 9.83; Al -4.84 2.54 8.87; Cu 1.82 0.90 -10.72; Al 3.62 -3.89 -9.57; Al -3.98 5.12 8.89; Al 5.54 0.18 -9.64; Al 5.28 -1.63 9.89; Cu -3.01 -2.18 10.73; Cu 2.86 -2.24 10.80; Cu 7.59 1.16 -8.45; Al -6.43 0.21 -9.64; Al -7.48 1.73 8.74; Cu -3.20 3.79 10.82; Al 6.66 -2.86 -9.59; Al -7.02 -1.36 9.70; Cu 5.82 0.84 10.81; Cu -6.05 0.86 10.73; Al 8.59 -0.85 -9.57"}, "notes_on_the_results": {"doubts": ["In r²SCAN, at the interface, the cell without the guest is magnetic, which may be an artefact."]}, "run_times": ["relaxations with the learned potential PET-MAD, which propose the guest's sites, 4 runs (96 to 150 atoms): 156 to 453 s each on 16 vCPUs (AMD EPYC, Intel Xeon).", "r²SCAN relaxation, 14 runs (96 to 151 atoms): 94 to 860 s each on 8 vCPUs (AMD EPYC, Intel Xeon).", "r²SCAN single point, with a search for lower electronic states, in the DFT code, 3 runs (96 to 97 atoms): 359 to 418 s each on 8 vCPUs (AMD EPYC).", "PBEsol stresses of the perfect crystal, for its lattice, in the DFT code (6 atoms): 51 s on 16 vCPUs (AMD EPYC).", "PBEsol single point, with a search for lower electronic states, in the DFT code, 2 runs (96 to 97 atoms): 186 to 230 s each on 8 vCPUs (AMD EPYC, Intel Xeon).", "RPBE stresses of the perfect crystal, for its lattice, in the DFT code (6 atoms): 49 s on 16 vCPUs (AMD EPYC).", "RPBE single point, with a search for lower electronic states, in the DFT code, 2 runs (96 to 97 atoms): 233 to 235 s each on 8 vCPUs (AMD EPYC).", "r²SCAN single point, with a search for lower electronic states, in the DFT code, in which at least one calculation stopped for want of memory (150 atoms): 3,117 s on 16 vCPUs (AMD EPYC).", "r²SCAN single point, with a search for lower electronic states, in the DFT code, 7 runs (150 to 151 atoms): 56 to 204 s each on one H200.", "r²SCAN single point, with a search for lower electronic states, in the DFT code, 8 runs (151 atoms): 71 to 755 s each on one H100.", "PBEsol single point, with a search for lower electronic states, in the DFT code, 3 runs (151 atoms): 25 to 58 s each on one H100.", "PBEsol single point, with a search for lower electronic states, in the DFT code (150 atoms): 24 s on one H200.", "RPBE single point, with a search for lower electronic states, in the DFT code, 4 runs (151 atoms): 30 to 50 s each on one H100.", "RPBE single point, with a search for lower electronic states, in the DFT code (150 atoms): 46 s on one H200.", "r²SCAN relaxation, 4 runs (150 to 151 atoms): 39 to 57 s each on one H200.", "r²SCAN relaxation, 10 runs (150 to 151 atoms): 44 to 154 s each on one H100.", "r²SCAN relaxation, 6 runs (150 to 151 atoms): 1,510 to 5,855 s each on 16 vCPUs (AMD EPYC, Intel Xeon, Intel Xeon 6975P-C).", "PBEsol single point, with a search for lower electronic states, in the DFT code, 2 runs (150 to 151 atoms): 2,372 to 3,300 s each on 32 vCPUs (Intel Xeon).", "RPBE single point, with a search for lower electronic states, in the DFT code (150 atoms): 2,588 s on 32 vCPUs (AMD EPYC)."]}